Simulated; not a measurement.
{"formula": "Fe3CoPd4", "space_group": "C2/m", "property": "magnetocrystalline anisotropy and orbital moments", "method": {"name": "r²SCAN with spin–orbit coupling, in the projected form, by second variation, summed by tetrahedra, without the spins' canting", "program": "dft", "known_error": "On 20 ferromagnetic metals in our tests, given their measured structures and orders, it had the measured easy direction for 16 and the anisotropy constant within a factor of two for 10, but another order can reverse its sign. r²SCAN has no unique form for spins that can tilt. On 60 random magnets with small cells, in the DFT code but with smearing, older PAW data and coarser k-meshes, the spin–orbit part in its multicollinear form, which we trust less, differed from the projected form's by a median of 21%, and had the other sign for 6."}, "notes": ["The anisotropy field is 2K/M, the magnetic hardness is √(K/μ₀M²), and the bound on the energy product is for a coercivity as large as that field.", "The anisotropy is for 0 K, and includes the dipolar energy. We haven't tested the orbital moments against measurements.", "An element's sites are numbered as they come in the structure.", "The remaining notes are on the crystal's structure and ground state.", "r²SCAN puts the magnetic metals Cr, Fe and Co too low in energy beside many of their compounds, so one that has been made can seem unstable, most of all where that element is among its competing phases.", "r²SCAN can give a metal moments that are too large, or that the real one lacks, and can choose the wrong order."], "structure": {"cell": {"a": 8.4, "b": 3.792, "c": 7.66, "beta": 117.17}, "sites": [["Fe", "2a", 0, 0, 0], ["Fe", "4i", 0.4991, 0, 0.2555], ["Co", "2c", 0, 0, 0.5], ["Pd", "4i", 0.2494, 0, 0.3753], ["Pd", "4i", 0.2503, 0, 0.8744]], "relaxed_in": "r²SCAN", "starting_structure": "a calculated one from the Alexandria database"}, "values": {"anisotropy_constant_MJ_per_m3": 0.3, "anisotropy_energy_meV_per_magnetic_atom": 0.051, "easy_axis": "[1 0 0.48]", "hard_axis": "b", "direction_is_clear_of_the_k_point_error": true, "anisotropy_field_T": 0.55, "magnetic_hardness_parameter": 0.44, "bound_on_the_energy_product_kJ_per_m3": 369, "spin_magnetisation_T": 1.39, "orbital_moments_μB": {"spins along [1 0 0.48]": {"Fe1": 0.066, "Fe2": 0.061, "Co": 0.091, "Pd1": 0.034, "Pd2": 0.033}, "spins along [0.02 0 1]": {"Fe1": 0.049, "Fe2": 0.063, "Co": 0.091, "Pd1": 0.032, "Pd2": 0.033}}}, "ground_state": {"method": "r²SCAN", "program": "dft", "energy_above_hull_meV_per_atom": 78, "magnetic_order": "ferromagnetic"}, "notes_on_the_results": {"notes": ["Spin–orbit coupling is added to the collinear state by second variation. In r²SCAN the spin moments within atomic spheres are Fe1 3.23, Fe2 3.35, Co 2.13, Pd1 0.39, Pd2 0.38 μB. The magnetic atoms are taken to be those of Fe1, Fe2 and Co.", "The easiest direction is [1 0 0.48]. Spins along [0.02 0 1] cost 0.051 meV per magnetic atom more, and along b, the hardest, 0.058. The barrier between the first two is K = 0.303 MJ/m³, to within about 0.039 from the k-points and how they are summed.", "In meV per magnetic atom, the energy along [0.02 0 1] less that along [1 0 0.48] is made of +0.090 from spin–orbit coupling in second variation with smearing, −0.001 from removing the smearing and −0.038 from the dipolar fields between the atoms (without a sample's shape). Half the change in each element's spin–orbit energy is Fe +0.009, Co −0.037, Pd +0.111. That splits what two elements cause together equally between them, and would add up to the first part if second order were exact.", "Orbital moments are means over a site's atoms, projected on orthogonalised (Löwdin) atomic orbitals, in second variation, and positive where parallel to the atom's spin.", "The dipolar part is summed over the spin density of the run without spin–orbit coupling. It leaves out each atom's field on itself, taking an atom to be all the points that lie nearest to it. With touching spheres as the atoms, it would be −0.037 meV per magnetic atom, in place of −0.038.", "In its projected form, r²SCAN sees the spin density only along the direction that is being tested, so a tilt of the spins away from that direction has no exchange field. Symmetry lets the spins cant when they lie along some of these directions. The projected form leaves out the energy of that canting, which can exceed the whole anisotropy, and reverse its sign.", "The finest k-mesh has 3,200 points. The directions' energies are summed on it by tetrahedra, which have no smearing but converge more slowly with the k-mesh. The density, the spin and orbital moments and the elements' shares have a Gaussian smearing of 0.1 eV. The PAW data and the cutoff, of 561 eV, are the defaults of the DFT code."]}, "run_times": {"this_property": ["r²SCAN single point (8 atoms, 400 k-points, spin-polarised): 66 s on 8 vCPUs (Intel Xeon).", "NumPy and SciPy, dipolar sum over the spin density: 5 s on 8 vCPUs (Intel Xeon).", "r²SCAN single point with force-theorem magnetic anisotropy, continued from the converged state (8 atoms, 400 k-points, 3,200-point k-mesh for the non-self-consistent bands, spin-polarised): 22 min on 8 vCPUs (Intel Xeon).", "Together these used 3.1 vCPU-hours."]}}